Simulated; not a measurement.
{"formula": "Ag2HgSnSeS3", "space_group": "Cm", "property": "a calculation that gave no result", "of": {"calculation": "band gap's change with temperature"}, "method": {"name": "the non-adiabatic theory of Allen, Heine and Cardona, with r²SCAN's electrons and harmonic phonons from displaced atoms in a supercell", "program": "dft"}, "notes": ["The remaining notes are on the crystal's structure and ground state.", "r²SCAN+rVV10 puts Cu's and Ag's filled d levels too high, so such a compound's gap is typically 0.6 to 1.1 eV too narrow, and can close."], "structure": {"cell": {"a": 8.248, "b": 8.095, "c": 7.247, "beta": 124.25}, "sites": [["Ag", "4b", 0, 0.2255, 0], ["Hg", "2a", 0.467, 0, 0.4842], ["Sn", "2a", 0.9743, 0, 0.4834], ["Se", "2a", 0.3469, 0, 0.7519], ["S", "2a", 0.8492, 0, 0.7147], ["S", "4b", 0.3644, 0.2616, 0.2384]], "relaxed_in": "r²SCAN+rVV10", "starting_structure": "a calculated one from the Open Quantum Materials Database"}, "ground_state": {"method": "r²SCAN+rVV10", "program": "dft", "energy_above_hull_meV_per_atom": 31, "magnetic_order": "none"}, "notes_on_the_results": {"notes": ["The long polar waves need the crystal's Born charges, which couldn't be had. In r²SCAN the least direct gap is under our limit of 0.3 eV, below which the response to a field may not be converged."]}, "run_times": {"this_calculation": ["r²SCAN single point (8 atoms, 200 k-points): 27 s on 4 vCPUs (AMD EPYC).", "r²SCAN DFPT permittivity and Born charges with their ground state (8 atoms, 200 k-points, further k-points of its own for the field's response): 3.6 min on 16 vCPUs (AMD EPYC).", "The learned potential PET-OMAD, relaxation, and quasi-harmonic phonons in supercells (8-atom unit cell): 2.0 min on 4 vCPUs (AMD EPYC).", "Together these used 68 vCPU-minutes."]}}